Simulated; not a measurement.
{"formula": "Ba2AmSbO6", "space_group": "R-3", "property": "Mössbauer parameters", "of": {"nucleus": "121Sb"}, "method": {"name": "r²SCAN", "program": "dft", "known_error": "In our tests its isomer shifts missed 16 measured ones by 0.5 mm/s on average, and its quadrupole couplings missed 83 measured ones of various elements, three of them Sb's, by 10% in the median."}, "notes": ["The parameters are for atoms at rest. Velocities are for the γ ray of 37.13 keV. The coupling is eQVzz, for the ground level's tabulated quadrupole moment Q of −543 mb (Stone, IAEA, INDC(NDS)-0833, 2021).", "The hyperfine field rests on the calculated magnetic order, leaves out its orbital and dipolar parts, and isn't given as a value. At Sb in Pd₂MnSb it was 15% too large (Phys. Rev. C 13, OSTI 7362589).", "The isomer shift is against InSb, from the density at the nucleus by a straight line that is fitted to the measured shifts of 16 sites. In our tests that line put InSb itself at +0.47 mm/s, and not at zero. How well it ranks similar crystals hasn't been tested.", "Spin–orbit coupling is left out, which can move the gradients at and beside Am and Sb. In our tests it moved some heavy elements' by next to nothing, and Bi's in Bi₂Se₃ by over half.", "The gradients are those of the magnetic state, whose order, uneven filling of the orbitals or slight distortion can give a site a gradient or an asymmetry that the structure's symmetry forbids.", "The remaining notes are on the crystal's structure and ground state.", "Nearly all the compounds of Am from which the hull is built are copies of like elements' compounds, so a missing competing phase is likelier than usual.", "A partly filled 5f shell has several states in r²SCAN, and a calculation can end in one that is up to 0.1 eV per atom above the lowest, with another gap and another ranking of the magnetic orders. In our tests against measurement, r²SCAN bound trivalent americium too weakly, by about 0.8 eV for each Am atom, and tetravalent by 0.4. So it can make americium divalent where it really isn't.", "The ground state's moments on americium are the spins alone, without the orbital moments that spin–orbit coupling brings. In trivalent americium, the usual kind, the orbital moment cancels the spin, so americium may really have no moment.", "r²SCAN puts the filled 5f levels of americium too high and the empty ones too low, so the real gap may be much wider than r²SCAN's, as it was by 1.5 to 2 eV in our tests of three dioxides.", "The ground state's two gaps alone don't show whether spin–orbit coupling has inverted the bands.", "With spin–orbit coupling a gap in r²SCAN is usually too narrow, unless the bands are inverted, so it needn't be nearer the real one than the gap without.", "r²SCAN can choose the wrong magnetic order, or give one to a crystal that really has none."], "values": {"sites": {"Sb": {"isomer_shift_mm_per_s": 7.81, "quadrupole_coupling_mm_per_s": 0.06, "Vzz_1e21_V_per_m2": -0.14, "asymmetry": 0, "Vzz_axis": "along c", "contact_hyperfine_field_T": null}}}, "structure": {"cell": {"a": 6.087, "c": 14.668}, "sites": [["Ba", "6c", 0, 0, 0.2513], ["Am", "3a", 0, 0, 0], ["Sb", "3b", 0, 0, 0.5], ["O", "18f", 0.0266, 0.4715, 0.245]], "relaxed_in": "r²SCAN", "starting_structure": "a guess, made by putting other elements into another crystal's structure, with its cell estimated from like compounds, by learned potentials and a fit to DFT's volumes"}, "ground_state": {"method": "r²SCAN", "program": "dft", "energy_above_hull_meV_per_atom": 0, "magnetic_order": "ferromagnetic"}, "notes_on_the_results": {"notes": ["At Sb the calculation gives a contact hyperfine field of +33.8 T, counted as positive along the crystal's net spin moment.", "By Löwdin's projections, Sb's valence shell holds 0.97 s and 1.80 p electrons, of which the p orbital along the axis of Vzz holds 0.60 electrons, and the two across it 0.60 each on average. These counts move charge from anions to cations, so they compare only between sites with like neighbours, and to about 0.03 electron. In our tests an imbalance of under 0.2 electron followed the gradient poorly. In a few test crystals an s electron was worth about −19 mm/s of shift, and a p electron +1."]}, "run_times": {"this_property": ["r²SCAN single point with electric field gradients (10 atoms, 8×8×8 k-mesh, spin-polarised): 49 s on 16 vCPUs (Intel Xeon).", "r²SCAN single point (10 atoms, 8×8×8 k-mesh, spin-polarised): 36 s on 16 vCPUs (Intel Xeon).", "Together these used 23 vCPU-minutes."]}}